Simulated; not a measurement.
{"formula": "Y6Ni2Ru", "space_group": "Immm", "property": "orbital make-up of the electronic states", "method": {"name": "r²SCAN, with Löwdin's projections of the states", "program": "our DFT code", "known_error": "In our tests on 61 crystals, our DFT code and VASP agreed within 0.05 eV on a centre and 1 point on a share nine times in ten, but another choice of orbitals often changes a share by 10 to 60% of itself, and typically moves a centre by 0.1 eV, or by 0.3 for an early metal's d and 0.7 for a metal's p."}, "notes": ["Our DFT code projects the states on free atoms' orbitals, made orthogonal by Löwdin's method, and our own script averages over energy, so counts and shares are approximate.", "A shell's centre is the mean energy of the middle 80% of its filled states, over all its element's atoms, and its marks are the means around their 10% and 90% points. Its count includes its share of the bonds, so a formally empty shell has one too.", "Energies are from the Fermi level, and states are counted down to −12 eV, or −17 for Y 4d. A shell may have gaps between its marks, so its centre is a mean and needn't be a level. Weight in a distant band can pull a mark far out, and the centre too.", "Densities of states are of both spins, and are converged to about 5%, except beside narrow peaks and in dips. Those at the Fermi level are averaged over about 0.1 eV, so beside a steep edge they take in its tail.", "The rest of the states lies in shells that aren't named, such as most elements' outer s, or in no orbital, as between the atoms. Most metals' empty p shells aren't projected on, so their neighbours' counts and shares take in part of that weight.", "The d shell of Y is wide enough to take in part of the neighbours' states, so its weight in the filled states and at the Fermi level can be too high."], "values": {"filled_shells": {"Y 4d": {"electrons_per_atom": 2.1, "centre_eV": -1.52, "lower_mark_eV": -2.9, "upper_mark_eV": -0.2}, "Ni 3d": {"electrons_per_atom": 8.9, "centre_eV": -2.01, "lower_mark_eV": -2.7, "upper_mark_eV": -1.2}, "Ru 4d": {"electrons_per_atom": 7.5, "centre_eV": -1.66, "lower_mark_eV": -2.5, "upper_mark_eV": -1.0}}, "states_at_the_fermi_level_per_eV_per_atom": 0.91, "mean_states_per_eV_per_atom_in_ranges_from_the_fermi_level": {"−1.5 to 0 eV": 1.04, "−0.3 to 0 eV": 0.91, "0 to 0.3 eV": 0.81, "0 to 1.5 eV": 0.91}, "shares_at_the_fermi_level_percent": {"Y 4d": 67, "Ni 3d": 12, "Ru 4d": 5, "the rest": 16}, "states_at_the_fermi_level_per_eV_per_atom_of_its_element": {"Y 4d": 0.92, "Ni 3d": 0.49, "Ru 4d": 0.39}}, "structure": {"cell": {"a": 9.407, "b": 9.56, "c": 9.505}, "sites": [["Y", "8l", 0, 0.1887, 0.1728], ["Y", "8m", 0.3169, 0, 0.2679], ["Y", "8n", 0.3265, 0.2539, 0], ["Ni", "4e", 0.1597, 0, 0], ["Ni", "4i", 0, 0, 0.384], ["Ru", "2b", 0, 0.5, 0.5], ["Ru", "2d", 0.5, 0, 0.5]], "relaxed_in": "r²SCAN", "starting_structure": "a calculated one from the Alexandria database"}, "ground_state": {"method": "r²SCAN", "program": "our DFT code", "energy_above_hull_meV_per_atom": 48, "magnetic_order": "none"}, "notes_on_the_results": {"notes": ["Within 1.5 eV of the Fermi level the density of states, per eV and atom and averaged over about 0.1 eV, is highest (2.11) at the lower end of that range. Within 1.5 eV of the Fermi level it is lowest (0.63) at +0.60 eV."]}, "run_times": {"this_property": ["Our DFT code, r²SCAN single point with density of states (18 atoms, 6×6×6 k-mesh, 10×10×10 k-mesh for the density of states): 2.1 min on 16 vCPUs (Intel Xeon)."]}}